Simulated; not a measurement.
{"formula": "Sr5Se7", "space_group": "P-1", "property": "spin–orbit splittings at the band edges", "method": {"name": "r²SCAN with spin–orbit coupling", "program": "dft", "known_error": "In our tests on 11 semiconductors with no atom heavier than tellurium, r²SCAN's split-off energies were typically 5% under the measured ones (in Carrier and Wei, arXiv:cond-mat/0403409), while its gaps are usually too narrow, and its spin splittings have had only one test against measurement (Sakano et al., arXiv:1205.3005)."}, "notes": ["The bands, and so the gap, were made self-consistent with spin–orbit coupling, with no atom moved.", "The crystal has an inversion, which with time reversal keeps every level twofold, so no band's spins are split.", "Coordinates of k are in the reciprocal axes of the conventional cell.", "The remaining notes are on the crystal's structure and ground state.", "The gap in r²SCAN+rVV10 is typically 20 to 30% too narrow, by our tests."], "values": {"r²SCAN_gap_without_the_coupling_eV": 1.88, "r²SCAN_gap_with_the_coupling_eV": 1.86, "valence_top_at": "near k = (−0.16, 0.32, 0.33)", "conduction_bottom_at": "zone-boundary point k = (0.5, 0.5, 0.5)", "valence_spin_splitting_meV": 0, "valence_spin_splitting_coefficient_α_eV_Å": 0, "conduction_spin_splitting_meV": 0, "conduction_spin_splitting_coefficient_α_eV_Å": 0}, "structure": {"cell": {"a": 4.536, "b": 8.583, "c": 10.202, "alpha": 84.48, "beta": 76.47, "gamma": 77.69}, "sites": [["Sr", "1a", 0, 0, 0], ["Sr", "2i", 0.0318, 0.2476, 0.5854], ["Sr", "2i", 0.3081, 0.5711, 0.8193], ["Se", "1h", 0.5, 0.5, 0.5], ["Se", "2i", 0.1223, 0.6612, 0.125], ["Se", "2i", 0.3299, 0.1635, 0.1624], ["Se", "2i", 0.3999, 0.0128, 0.3681]], "relaxed_in": "r²SCAN+rVV10", "starting_structure": "a calculated one from the Alexandria database"}, "ground_state": {"method": "r²SCAN+rVV10", "program": "dft", "energy_above_hull_meV_per_atom": 121, "magnetic_order": "none"}, "notes_on_the_results": {"notes": ["Without the coupling, neither edge is a threefold level that lies clear of the other bands, so no split-off energy is given."]}, "run_times": {"this_property": ["r²SCAN single point (12 atoms, 36 k-points): 17 s on 4 vCPUs (AMD EPYC).", "r²SCAN single point (12 atoms, 126 k-points): 15 s on 16 vCPUs (AMD EPYC).", "r²SCAN single point with band energies, 3 runs (12 atoms, 36 k-points): from 12 s (bands at 45 k-points) to 15 s (bands at 101 k-points) on 16 vCPUs (AMD EPYC), summing to 40 s.", "r²SCAN+SOC single point with band energies (12 atoms, 36 k-points, with a search for the band edges over many further k-points): 21 s on 16 vCPUs (AMD EPYC).", "Together these used 21 vCPU-minutes."]}}